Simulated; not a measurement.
{"formula": "ScInSe2", "space_group": "R3m", "property": "point defect", "of": {"defect": "Sc on In's site"}, "method": {"name": "HSE06 supercell at one k-point, with the atoms held where r²SCAN+rVV10 left them after a search in PBEsol, and corrected for its size", "program": "VASP 6.6.1, with our DFT code for the band gap and the permittivities, our DFT code for the step to the valence-band top, and pydefect 0.10.1 for the correction", "known_error": "This sort of defect wasn't checked systematically, but donors' levels deeper than 0.1 eV were 0.3 eV from measured ones on average, and anion vacancies' 0.5 eV; those tests had no host whose gap r²SCAN closes. Any check of this hybrid's levels against measurement, here or in the notes, used r²SCAN's step from the supercell's highest filled level to the valence-band top. None was repeated with the hybrid's own step, which is used here. That step is calculated in our DFT code, and is taken to be the same in VASP."}, "notes": ["Only the nearest neighbours are listed, so longer bonds may be left out."], "caution": "Some of these results are doubtful; see the notes after them.", "values": {"host_band_gap_eV": 0.4, "stable_charges": [1, 0], "further_charges_may_be_stable": true, "transition_levels": [{"charges": "+1/0", "above_valence_band_eV": 0.24, "below_conduction_band_eV": 0.15}]}, "structure": {"cell": {"a": 3.869, "c": 23.192}, "sites": [["Sc", "3a", 0, 0, 0], ["In", "3a", 0, 0, 0.168], ["Se", "3a", 0, 0, 0.3999], ["Se", "3a", 0, 0, 0.6007]], "relaxed_in": "r²SCAN+rVV10", "starting_structure": "a calculated one from the Alexandria database"}, "ground_state": {"method": "r²SCAN+rVV10", "program": "our DFT code", "energy_above_hull_meV_per_atom": 46, "magnetic_order": "none"}, "notes_on_the_results": {"notes": ["Charges from +2 to 0 were calculated, in a supercell of 48 atoms whose images lie 11.2 Å apart. There, at one mean-value k-point, away from Γ, VASP relaxed eleven defect structures with PBEsol, and then, with r²SCAN+rVV10, the best at each charge that the defect held. A relaxation stops, often at its first step in the second functional, once it is predicted to gain under 4 meV more in the first or 8 meV in the second, and that gain is counted. One that runs out of steps may have up to 50 meV left. The size correction (after Kumagai and Oba) uses a static permittivity of 31 to 83 by axis. That permittivity may not be converged.", "VASP then ran HSE06 on four of the defect's structures and on the perfect cell, with the atoms held. Those are the states that were stable in r²SCAN or might become so, with any other spin that lay lowest in PBEsol but that neither of the two could hold, and the hybrid hasn't tested any other charge. The valence-band top is the perfect cell's highest level, moved by HSE06's own step from its k-point to the true top, and the gap of 0.4 eV is HSE06's by our DFT code. The step from the perfect cell's highest filled level to the valence-band top is 0.84 eV, by two HSE06 runs in our DFT code on r²SCAN+rVV10's structures: the perfect supercell at its one k-point, and the crystal's own cell on a k-mesh. Having only one k-point shifts that level, usually downwards through the exact exchange, and counting the step from it cancels that error.", "As the Fermi level rises through the gap, the defect's charge goes from +1 to 0. (+1/0) lies 0.24 eV above the valence-band top and 0.15 eV below the conduction-band bottom. No negative state was found to be stable in the gap.", "Counting from the valence-band top, the study from r²SCAN+rVV10's energies, in the same gap, has (+1/0) at 0.09 eV.", "At a charge of +1, with one unpaired electron and 74% of the atoms' spin on one Sc, it has 6 Se at 2.88 to 3.20 Å, 2 In at 3.60 to 3.67 Å and 1 Sc at 3.67 Å, where In had 6 Se at 3.21 to 3.24 Å, 6 In at 3.87 Å and 1 Sc at 3.90 Å (of which 4 In are now 4.08 to 4.33 Å away), and lies 0.3 Å off the site. At a charge of 0, it has 6 Se at 2.82 to 3.27 Å, 3 In at 3.32 to 4.04 Å and 1 Sc at 3.72 Å, where In had 6 Se at 3.21 to 3.24 Å, 6 In at 3.87 Å and 1 Sc at 3.90 Å (of which 3 In are now 4.40 to 4.50 Å away), and lies 0.4 Å off the site.", "Where Sc has a partly filled d or f shell, its levels are less sure, since its structures and spins come from semilocal functionals, and a hybrid too can misplace such a shell. No run was made at a negative charge, since the search stops where PBEsol shows no level of the defect's own for more electrons, so such a state isn't ruled out.", "The remaining notes are on the crystal's structure and ground state.", "Another structure of this formula, one built by analogy with a form of TlScSe₂, in space group R-3m, lies 10 meV per atom below the crystal.", "In r²SCAN+rVV10, a gap as narrow as this crystal's is often half the real one, or less."]}, "run_times": {"this_property": ["Our DFT code, r²SCAN single point, 3 runs (4 atoms): from 7 s (100 k-points) to 36 s (2,646 k-points) on 4 vCPUs (AMD EPYC), summing to 52 s.", "Our DFT code, r²SCAN single point with band energies, 3 runs (4 atoms, 256 k-points): from 11 s (bands at 19 k-points) to 20 s (bands at 151 k-points) on 4 vCPUs (AMD EPYC), summing to 43 s.", "Our DFT code, HSE06 single point with band energies (4 atoms, 196 k-points, bands at 2 k-points): 53 s on 16 vCPUs (AMD EPYC).", "Our DFT code, r²SCAN single point with band energies (4 atoms, 256 k-points, bands at 4 k-points): 7 s on 4 vCPUs (AMD EPYC).", "Our DFT code, r²SCAN DFPT Γ-point phonons, permittivity and Born charges with their ground state (4 atoms, 256 k-points, 500-point k-mesh for the density and further k-points of its own for the field's response): 35 s on 16 vCPUs (AMD EPYC).", "Our DFT code, r²SCAN DFPT Γ-point phonons with their ground state (4 atoms, 1,323 k-points): 27 s on 16 vCPUs (AMD EPYC).", "pydefect, finite-size charge corrections, 14 runs: 2 to 3 s each on 4 vCPUs, summing to 31 s.", "Our DFT code, HSE06 single point of the perfect supercell for the step to the valence-band top (48 atoms, 1 k-point): 28 s on 16 vCPUs (Intel Xeon).", "Our DFT code, HSE06 single point with band edges for the step to the valence-band top (4 atoms, 256 k-points): 21 s on 16 vCPUs (Intel Xeon).", "Its runs, timed or not, include those on the perfect crystal, and the semilocal search for the defect's structures."]}}